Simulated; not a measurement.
{"formula": "BaAmO3", "space_group": "C2/c", "property": "effective masses", "method": {"name": "r²SCAN without spin–orbit coupling or phonons, as the bare bands' conductivity masses, averaged over each edge's carriers at 300 K", "program": "The DFT code and BoltzTraP2 26.3.1"}, "notes": ["A carrier's mass is the harmonic mean over directions.", "The distance to the next band is the least at one k-point, among the states within 0.1 eV of the edge.", "The moments are held in their order, which a real crystal may have lost at 300 K. Another order, even of nearly the same energy, can halve or double a heavy mass.", "Values are capped at 50 mₑ. A heavier mass is only rough, and the interpolation's noise can make it far too light.", "In reality an actinide's 5f bands are much changed by spin–orbit coupling and by correlation, which are left out, so the figures for any edge that is made of them are only a rough guide.", "The remaining notes are on the crystal's structure and ground state.", "Nearly all the compounds of Am from which the hull is built are copies of like elements' compounds, so a missing competing phase is likelier than usual.", "A partly filled 5f shell has several states in r²SCAN, and a calculation can end in one that is up to 0.1 eV per atom above the lowest, with another gap and another ranking of the magnetic orders. An order of the 5f electrons can distort a crystal far more here than it really does: in our tests it strained a cubic one by 3.5%. In our tests against measurement, r²SCAN bound trivalent americium too weakly, by about 0.8 eV for each Am atom, and tetravalent by 0.4. So it can make americium divalent where it really isn't.", "r²SCAN puts the filled 5f levels of americium too high and the empty ones too low, so the real gap may be much wider than r²SCAN's, as it was by 1.5 to 2 eV in our tests of three dioxides.", "r²SCAN can choose the wrong magnetic order, or give one to a crystal that really has none."], "caution": "Some of these results are doubtful; see the notes after them.", "structure": {"cell": {"a": 10.604, "b": 6.238, "c": 6.153, "beta": 124.82}, "sites": [["Ba", "4e", 0, 0.2446, 0.25], ["Am", "4c", 0.25, 0.25, 0], ["O", "4e", 0, 0.8025, 0.25], ["O", "8f", 0.2274, 0.4524, 0.6927]], "relaxed_in": "r²SCAN", "starting_structure": "a guess, made by putting other elements into another crystal's structure, with its cell estimated from like compounds, by learned potentials and a fit to DFT's volumes"}, "values": {"electron_mass_mₑ": 3.5, "electron_masses_by_direction_mₑ": {"normal to the bc plane": 2.7, "along c": 4.1, "along b": 4.2}, "electron_density_of_states_mass_mₑ": 3.5, "effective_density_of_conduction_states_at_300_K_per_cm3": 1.7e+20, "distance_to_the_next_conduction_band_of_its_spin_eV": 0.15, "hole_mass_mₑ": 3.9, "hole_masses_by_direction_mₑ": {"along c": 1.9, "along b": 4.1, "normal to the bc plane": "over 50"}, "hole_density_of_states_mass_mₑ": 13, "effective_density_of_valence_states_at_300_K_per_cm3": 1.2e+21, "distance_to_the_next_valence_band_of_its_spin_eV": 0.0}, "ground_state": {"method": "r²SCAN", "program": "dft", "energy_above_hull_meV_per_atom": 0, "magnetic_order": "antiferromagnetic"}, "notes_on_the_results": {"notes": ["Holes: 1.90 mₑ along c, 4.12 along b and over 260 normal to the bc plane, with a harmonic mean of 3.88. Their density-of-states mass, with all bands and valleys, is 13.0 mₑ. Two bands of one spin meet at the edge, to within 5 meV.", "The gap of these bands, 0.75 eV, is well under HSE06's, 2.50, so their edges may be other states than the real ones, or have other shapes.", "The magnetic cell is twice as large as the crystal's primitive cell. That folds the bands, so the next band can be the same one, brought from another wavevector.", "The remaining notes are on the crystal's structure and ground state.", "The crystal's relaxation began in space group R-3c with 10 atoms in the primitive cell, and didn't keep that symmetry.", "The ground state's moments on americium are the spins alone, without the orbital moments that spin–orbit coupling brings. The real moments on americium, and their order, may be quite different, or they may vanish."], "on_the_method": {"known_error": "We have no test on magnets or on bands as narrow as its electrons' and holes', whose masses depend strongly on the functional, and whose real carriers often hop as small polarons."}}, "run_times": {"this_property": ["r²SCAN single point with band energies, 7 runs (20 atoms, 120 k-points, spin-polarised): from 19 s (bands at 1 k-point) to 3.1 min (bands at 320 k-points) on 16 vCPUs, summing to 13 min.", "BoltzTraP2, band interpolation and Boltzmann transport (20 atoms, 14 bands, 780 irreducible k-points): 26 s on 4 vCPUs (Intel Xeon).", "Together these used 3.5 vCPU-hours."]}}